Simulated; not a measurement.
{"formula": "TiNb5C5", "space_group": "C2/m", "property": "plasma frequency and Fermi velocity", "method": {"name": "r²SCAN", "program": "The DFT code and BoltzTraP2 26.3.1", "known_error": "In our tests on 28 metals, its plasma frequencies missed the measured ones by 13% in the median and were mostly too high, most of all in the magnets Fe and FeSn, at 1.7 and 2.6 times the measured."}, "notes": ["BoltzTraP2 interpolated the bands from 1171 irreducible k-points. The sums over the Fermi surface are at 300 K, without spin–orbit coupling. The plasma frequency is Drude's, unscreened. All electrons are taken to have one mean free path λ, which isn't calculated. Correlations that make electrons heavier are left out."], "structure": {"cell": {"a": 9.891, "b": 4.473, "c": 6.256, "beta": 108.84}, "sites": [["Ti", "2a", 0, 0, 0], ["Nb", "2c", 0, 0, 0.5], ["Nb", "4i", 0.3269, 0, 0.6708], ["Nb", "4i", 0.3297, 0, 0.1607], ["C", "2b", 0, 0.5, 0], ["C", "4i", 0.164, 0, 0.331], ["C", "4i", 0.1671, 0, 0.8362]], "relaxed_in": "r²SCAN", "starting_structure": "a calculated one from the Alexandria database"}, "values": {"plasma_frequency_eV": 3.57, "rms_fermi_velocity_1e5_m_per_s": 4.21, "resistivity_times_mean_free_path_1e-16_ohm_m2": 17.6, "lowest_plasma_frequency_eV": 3.06, "highest_plasma_frequency_eV": 3.91, "resistivity_times_mean_free_path_along_best_axis_1e-16_ohm_m2": 15.2, "resistivity_times_mean_free_path_along_worst_axis_1e-16_ohm_m2": 21.3}, "ground_state": {"method": "r²SCAN", "program": "dft", "energy_above_hull_meV_per_atom": 29, "magnetic_order": "none"}, "notes_on_the_results": {"notes": ["The plasma frequency is 3.91 eV along b, 3.68 at 9° from c and 3.06 at 9° from the normal to the bc plane, with a root mean square of 3.57. On their own k-mesh, these sums have 0.33 states per eV and atom at the Fermi level.", "The resistivity times λ is 15.2 × 10⁻¹⁶ Ω m² along b, 17.3 at 4° from the normal to the ab plane and 21.3 at 4° from a, with a harmonic mean of 17.6."]}, "run_times": {"this_property": ["r²SCAN single point with band energies, 5 runs (11 atoms, 405 k-points): from 10 s (bands at 320 k-points) to 20 s (bands at 1,171 k-points) on 16 vCPUs (AMD EPYC), summing to 71 s.", "BoltzTraP2, band interpolation and Boltzmann transport, 3 runs (11 atoms, 5 bands): from 4 s (164 irreducible k-points) to 9 s (1,171 irreducible k-points) on 4 vCPUs (AMD EPYC), summing to 18 s.", "Together these used 20 vCPU-minutes."]}}